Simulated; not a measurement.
{"formula": "K3Sc2CrSe6", "space_group": "C2/m", "property": "magnetocrystalline anisotropy and orbital moments", "method": {"name": "r²SCAN with spin–orbit coupling, in the projected form, by second variation", "program": "dft", "known_error": "On insulators with first-row d³ or high-spin d⁵ ions in our tests, it missed the measured anisotropy by up to 0.35 meV per magnetic atom. On eight of those in the DFT code, second variation missed by up to 0.13 meV, which was half of that crystal's measured value, and gave the wrong sign for one with a tiny anisotropy. r²SCAN has no unique form for spins that can tilt. On 60 random magnets with small cells, in the DFT code but with older PAW data and coarser k-meshes, the spin–orbit part in its multicollinear form, which we trust less, differed from the projected form's by a median of 21%, and had the other sign for 6. In the projected form, second variation came within 10% of self-consistent runs for 56 of the 58 of those that had both."}, "notes": ["These values belong to the calculated collinear order, which may well not be the real one, and another order would have others.", "The anisotropy is for 0 K, and includes the dipolar energy. We haven't tested the orbital moments against measurements.", "An element's sites are numbered as they come in the structure.", "The remaining notes are on the crystal's structure and ground state.", "Without a U, the gap in r²SCAN+rVV10 of a compound with moments on an open d shell can be several times too narrow.", "r²SCAN+rVV10 can choose the wrong magnetic order, or give one to a crystal that really has none."], "caution": "Some of these results are doubtful; see the notes after them.", "structure": {"cell": {"a": 6.781, "b": 11.748, "c": 7.822, "beta": 106.84}, "sites": [["K", "2a", 0, 0, 0], ["K", "4g", 0, 0.3294, 0], ["Sc", "4h", 0, 0.1662, 0.5], ["Cr", "2d", 0, 0.5, 0.5], ["Se", "4i", 0.2444, 0, 0.6939], ["Se", "8j", 0.2244, 0.3398, 0.6924]], "relaxed_in": "r²SCAN+rVV10", "starting_structure": "a calculated one from the Alexandria database"}, "values": {"anisotropy_constant_MJ_per_m3": 0.0001, "anisotropy_energy_meV_per_magnetic_atom": 0.0002, "easy_axis": "a", "hard_axis": "[103]", "direction_is_clear_of_the_known_error": false, "spin_magnetisation_T": 0.12, "orbital_moments_μB": {"spins along a": {"Cr": 0.002, "Se1": 0.001, "Se2": 0.002}, "spins along b": {"Cr": 0.002, "Se1": 0.003, "Se2": 0.001}}}, "ground_state": {"method": "r²SCAN+rVV10", "program": "dft", "energy_above_hull_meV_per_atom": 19, "magnetic_order": "ferromagnetic", "kind_of_order_is_decided_in_this_method": false}, "notes_on_the_results": {"notes": ["Spin–orbit coupling is added to the collinear state by second variation. In r²SCAN the spin moments within atomic spheres are Cr 2.96, Se1 −0.03, Se2 −0.03 μB. Without spin–orbit coupling, and on a rough k-mesh, the gap is about 1.5 eV.", "The easiest direction comes out as a. Spins along b cost 0.0002 meV per magnetic atom more, and along [103], the hardest, 0.0015. The barrier between the first two is K = 0.0001 MJ/m³. K is less than semilocal functionals usually miss by in an insulator, so which direction is easier isn't settled.", "In meV per magnetic atom, the energy along b less that along a is made of +0.0002 from spin–orbit coupling in second variation and +0.0001 from the dipolar fields between the atoms (without a sample's shape). Half the change in each element's spin–orbit energy is K −0.0001, Sc +0.0000, Cr +0.0005, Se −0.0002. That splits what two elements cause together equally between them, and would add up to the first part if second order were exact.", "Orbital moments are means over a site's atoms, projected on orthogonalised (Löwdin) atomic orbitals, in second variation, and positive where parallel to the atom's spin.", "The anisotropy field 2|K|/M would be 0.0028 T and the hardness 0.11, but no field, magnetic hardness or energy product is given as a value, since K's sign isn't settled.", "The dipolar part is summed over the spin density of the run without spin–orbit coupling. It leaves out each atom's field on itself, taking an atom to be all the points that lie nearest to it.", "In its projected form, r²SCAN sees the spin density only along the direction that is being tested, so a tilt of the spins away from that direction has no exchange field.", "The finest k-mesh has 288 points, with a smearing of 0.05 eV. The directions are compared by their free energies at that smearing. The PAW data and the cutoff, of 528 eV, are the defaults of the DFT code.", "The remaining notes are on the crystal's structure and ground state.", "The magnetic order is undecided, since the lowest states are too close to rank with confidence."]}, "run_times": {"this_property": ["r²SCAN single point (12 atoms, 36 k-points, spin-polarised): 52 s on 4 vCPUs (Intel Xeon).", "NumPy and SciPy, dipolar sum over the spin density: 24 s on 4 vCPUs (Intel Xeon).", "r²SCAN single point with force-theorem magnetic anisotropy, continued from the converged state, 2 runs (12 atoms, 36 k-points, spin-polarised): 2.5 min and 7.4 min (288-point k-mesh for the non-self-consistent bands) on 4 vCPUs (Intel Xeon).", "Together these used 44 vCPU-minutes."]}}